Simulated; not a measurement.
{"material": "CaAu₅ on 6H-SiC(000-1)", "family": "contacts to silicon carbide", "design": {"semiconductor": "6H-SiC", "face": "(000-1)", "contact": "CaAu5"}, "name": "CaAu₅ on 6H-SiC(000-1)", "semiconductor": "6H-SiC", "semiconductor_face": "(000-1)", "contact": "CaAu5", "contact_structure": "relaxed from COD 1510549", "contact_space_group": "F-43m", "spin": "none, so any magnetic order is left out", "terminating_element": null, "segregated_element": null, "method": "Periodic cells of alternating semiconductor and contact, each with two interfaces and its own orientation of the contact, which takes the strain. The learned potential PET-MAD chose each cell's endings and arrangement. Our DFT code then relaxed all but the semiconductor's middle in r²SCAN (PAW, 480 eV). A barrier joins r²SCAN's Fermi level to the bulk's HSE06 band edges through the electrostatic potential in that middle, with spin–orbit coupling in the valence edge. It is the named face's, and the interface energy is the mean of that face's and the opposite one's. The interface energy is against the bulk semiconductor and the strained contact, whose strain energy is the learned potential's, at the chemical potentials given, which are in the middle of any range that is left free, and against the pure element for any added atoms. That with no reservoir has each cell at the potentials that favour it least, of those that the two crystals allow. A relaxation has settled once its forces are under 0.12 eV/Å and the next step promises under 0.03 eV, or once they are under 0.35 eV/Å and two steps have gained under 0.03 eV.", "check_against_measurements": {"summary": "This method failed its comparison with measurements on such contacts. Against 8 published barriers of cleanly laid or reacted contacts on bare 6H-SiC, it was 0.39 eV off (root mean square), and 0.18 eV too high on average. Seven more, on oxygen-covered 3C-SiC, were 0.71 eV too low. Over all 15, the difference between two contacts was 0.51 eV off, which is worse than the 0.41 eV of predicting none, and had the right sign in only 12 of 23 pairs that differ by 0.2 eV or more. Most compounds, and interface energies, are unchecked. The calculated gaps are 0.11 to 0.14 eV under the measured ones in Hara's thesis (Kyoto University). So these values are this method's, and aren't known to be a real contact's.", "properties": {}}, "notes": ["with one cell, the barrier is that of the arrangement found, and another search could give a different one", "on this polar face the barrier is rough, as the potential's slope in the semiconductor's middle is followed in a straight line to the face", "every interface is clean and at 0 K; the search lets the outer 3 to 4 Å of each crystal mix, which for a reactive metal can take up most or all of the contact, as that may be only 11 Å thick", "the search is short and can miss the lowest arrangement, and the barriers have no image lowering or band bending", "the k-mesh is shifted to leave out the zone's centre, so states at a band's very edge aren't sampled; a negative barrier means that the Fermi level lies in the band, and its size is rough", "VASP supplied the band edges' small steps from the k-mesh to the true extrema, and the spin–orbit shift", "the search could add or remove outer atoms, so the element that meets the contact needn't be the one that usually ends this face"], "electron_barrier_eV": 0.6, "hole_barrier_eV": 2.31, "hse06_band_gap_eV": 2.91, "interface_energy_J_per_m2": 1.37, "interface_energy_with_no_reservoir_J_per_m2": 2.24, "values_are": "means over the cells", "cells_without_a_result": 0, "barrier_standard_error_eV": 0.27, "barrier_standard_error_is": "from the 0.27 eV by which such a contact's cells usually scatter", "chemical_potentials_against_the_elements_eV": {"Si": -0.36, "C": -0.36, "Ca": -1.34, "Au": -0.27}, "cells": [{"contact_face": "(111)", "contact_strains_percent": [-3.3, -3.3], "area_angstrom2": 24.6, "formula": "C24Au14Ca4Si27", "electron_barrier_eV": 0.6, "hole_barrier_eV": 2.31, "interface_energy_J_per_m2": 1.37, "rough_electron_barrier_at_the_opposite_face_eV": 1.68, "k_mesh": [6, 6, 1], "largest_force_eV_per_angstrom": 0.091, "relaxation_settled": true, "thickest_mixed_layer_angstrom": 0.0, "contact_atoms": 18, "contact_atoms_over_3.6_angstrom_from_the_semiconductors": 12, "structure_from_the_learned_potential": {"lattice_angstrom": [[4.615, 2.664, 0.0], [-4.615, 2.664, 0.0], [-0.66, 1.338, 36.969]], "species": ["Au", "Au", "Au", "Ca", "Au", "Au", "Si", "Si", "Si", "C", "C", "C", "Si", "Si", "Si", "C", "C", "C", "Si", "Si", "Si", "C", "C", "C", "Si", "Si", "Si", "C", "C", "C", "Si", "Si", "Si", "C", "C", "C", "Si", "Si", "Si", "C", "C", "C", "Si", "Si", "Si", "C", "C", "C", "Si", "Si", "Si", "C", "C", "C", "Si", "Si", "Si", "Au", "Au", "Ca", "Au", "Au", "Ca", "Au", "Au", "Au", "Au", "Au", "Ca"], "cartesian_positions_angstrom": [[-0.077, 4.388, -15.387], [2.241, 3.047, -15.371], [-2.373, 3.06, -15.39], [-0.043, 1.754, -13.452], [-1.56, 4.43, -12.831], [1.516, 4.433, -12.798], [-1.538, 4.442, -10.418], [1.538, 4.443, -10.394], [0.002, 1.78, -10.405], [3.072, 3.551, -9.764], [-3.07, 3.553, -9.762], [-0.002, 3.563, -9.761], [3.077, 3.554, -7.872], [-3.076, 3.556, -7.871], [-0.0, 3.555, -7.871], [4.616, 2.667, -7.25], [1.538, 2.666, -7.25], [-1.537, 2.666, -7.25], [-1.537, 2.666, -5.353], [0.002, 0.001, -5.352], [1.54, 2.666, -5.352], [1.54, 0.889, -4.72], [-1.537, 0.889, -4.72], [0.001, 3.554, -4.72], [1.538, 0.888, -2.831], [-1.538, 0.888, -2.831], [0.0, 3.553, -2.831], [0.0, 1.776, -2.204], [1.538, 4.441, -2.204], [-1.538, 4.441, -2.204], [0.0, 1.776, -0.317], [1.538, 4.441, -0.317], [-1.538, 4.441, -0.317], [-1.538, 2.664, 0.307], [0.0, 0.0, 0.307], [1.538, 2.664, 0.307], [-1.538, 2.664, 2.2], [0.0, 0.0, 2.2], [1.538, 2.664, 2.2], [0.0, 1.776, 2.831], [1.538, 4.441, 2.831], [-1.538, 4.441, 2.831], [-0.001, 1.774, 4.714], [1.538, 4.438, 4.71], [-1.539, 4.438, 4.71], [1.54, 0.884, 5.35], [-1.541, 0.884, 5.35], [-0.0, 3.553, 5.35], [-0.001, 3.554, 7.228], [-3.074, 3.547, 7.228], [-1.542, 0.884, 7.229], [1.537, 2.661, 7.858], [-0.001, -0.002, 7.857], [-1.538, 2.661, 7.856], [1.253, 2.497, 9.711], [0.004, 0.316, 9.715], [-1.261, 2.507, 9.714], [3.059, 1.803, 11.283], [1.555, 4.407, 11.284], [-0.009, 1.775, 12.381], [-2.306, 3.128, 13.83], [0.008, 4.455, 13.83], [2.312, 3.115, 15.33], [0.006, 4.436, 16.753], [0.006, 1.779, 16.8], [-2.295, 3.108, 16.755], [2.341, 3.065, 18.607], [0.818, 0.373, 19.181], [-0.732, 3.062, 19.532]]}, "structure_relaxed_in_r2scan": {"lattice_angstrom": [[4.615, 2.664, 0.0], [-4.615, 2.664, 0.0], [-0.691, 1.319, 36.883]], "species": ["Au", "Au", "Au", "Ca", "Au", "Au", "Si", "Si", "Si", "C", "C", "C", "Si", "Si", "Si", "C", "C", "C", "Si", "Si", "Si", "C", "C", "C", "Si", "Si", "Si", "C", "C", "C", "Si", "Si", "Si", "C", "C", "C", "Si", "Si", "Si", "C", "C", "C", "Si", "Si", "Si", "C", "C", "C", "Si", "Si", "Si", "C", "C", "C", "Si", "Si", "Si", "Au", "Au", "Ca", "Au", "Au", "Ca", "Au", "Au", "Au", "Au", "Au", "Ca"], "cartesian_positions_angstrom": [[-0.051, 4.415, -15.39], [2.272, 3.083, -15.344], [-2.349, 3.096, -15.375], [-0.032, 1.757, -13.399], [-1.56, 4.421, -12.822], [1.51, 4.425, -12.799], [-1.544, 4.435, -10.421], [1.532, 4.438, -10.4], [-0.007, 1.774, -10.386], [3.061, 3.541, -9.763], [-3.073, 3.543, -9.762], [-0.006, 3.56, -9.762], [3.073, 3.547, -7.877], [-3.079, 3.549, -7.876], [-0.003, 3.552, -7.876], [4.612, 2.663, -7.241], [1.533, 2.661, -7.242], [-1.54, 2.66, -7.244], [-1.539, 2.663, -5.355], [-0.001, -0.0, -5.354], [1.536, 2.663, -5.354], [1.538, 0.887, -4.714], [-1.54, 0.887, -4.714], [-0.001, 3.552, -4.714], [1.538, 0.888, -2.831], [-1.538, 0.888, -2.831], [0.0, 3.553, -2.831], [0.0, 1.776, -2.204], [1.538, 4.441, -2.204], [-1.538, 4.441, -2.204], [0.0, 1.776, -0.317], [1.538, 4.441, -0.317], [-1.538, 4.441, -0.317], [-1.538, 2.664, 0.307], [0.0, 0.0, 0.307], [1.538, 2.664, 0.307], [-1.538, 2.664, 2.2], [0.0, 0.0, 2.2], [1.538, 2.664, 2.2], [0.0, 1.776, 2.831], [1.538, 4.441, 2.831], [-1.538, 4.441, 2.831], [0.002, 1.774, 4.719], [1.54, 4.438, 4.716], [-1.537, 4.439, 4.717], [1.542, 0.884, 5.352], [-1.539, 0.885, 5.35], [0.002, 3.552, 5.348], [0.004, 3.555, 7.233], [-3.068, 3.546, 7.24], [-1.54, 0.882, 7.239], [1.54, 2.661, 7.866], [0.003, -0.004, 7.86], [-1.531, 2.66, 7.864], [1.268, 2.528, 9.728], [0.002, 0.266, 9.728], [-1.261, 2.524, 9.727], [3.037, 1.808, 11.313], [1.568, 4.419, 11.31], [-0.01, 1.779, 12.361], [-2.326, 3.138, 13.804], [-0.007, 4.46, 13.793], [2.306, 3.127, 15.29], [-0.0, 4.454, 16.688], [0.006, 1.793, 16.774], [-2.303, 3.12, 16.698], [2.344, 3.068, 18.531], [0.819, 0.367, 19.114], [-0.734, 3.067, 19.54]]}}], "notes_on_the_results": {"notes": ["the search could add or remove atoms at the chemical potentials given, as if from a reservoir, and the interface energy includes what that gained; had the two crystals been their only source, with pure elements left over, the same cells would give 2.24 J/m², or less if those elements reacted in turn"]}, "run_times": ["structure search with the learned potential PET-MAD (69 atoms): 264 s on 16 vCPUs (Intel Xeon).", "r²SCAN relaxation in our DFT code (69 atoms): 89 s on 16 vCPUs (Intel Xeon).", "r²SCAN single point in our DFT code (69 atoms): 170 s on 16 vCPUs (Intel Xeon)."]}